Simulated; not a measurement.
{"formula": "KSi2N3", "space_group": "Cmc2_1", "property": "lattice thermal conductivity", "of": {"temperature_K": 300}, "method": {"name": "the phonons' Boltzmann equation with three-phonon, four-phonon and isotope scattering, and wave-like tunnelling between branches, on forces from r²SCAN", "program": "The DFT code, phono3py 4.13 and FourPhonon 1.3, with our own scripts for the force constants", "known_error": "In our test of r²SCAN near 300 K on 44 crystals that are bonded in three dimensions, it lay typically 13% above single crystals' measured values and 50% above polycrystals', and one in ten was off by a factor of 2."}, "notes": ["The conductivity is a mean over directions, for the perfect lattice as it is at 0 K, whether or not that survives to this temperature.", "The force constants were fitted to the forces in 118 randomly displaced supercells, with Born charges found by perturbation theory with r²SCAN.", "The strongest bonds set the cubic forces' share, which says little of a loosely held atom.", "The carriers' medians are weighted by the heat that each mode carries, and that of the free path needn't be the product of the other two. These medians follow whichever modes still carry the heat, so more scattering can raise them.", "Branches are counted from the lowest at each wavevector.", "The phonons' mesh has 810 wavevectors, and a listed mode's share of the heat is that of all its equivalent wavevectors together. The modes nearest Γ also stand for the longer waves that the mesh misses, so their shares, and those of the lowest frequencies, depend on the mesh.", "Tunnelling between branches is in the conductivity, and is left out of the shares of the heat and of the medians.", "The grains' walls are taken to scatter every phonon. The values by axis within one grain include tunnelling.", "The crystal is taken as perfectly ordered, and any mixing of its elements on one kind of site, as in a solid solution, would usually lower the conductivity, and greatly if their masses differ widely.", "An element's sites are numbered in the order in which the structure lists them.", "Wavevectors q are in the reciprocal axes of the conventional cell.", "The remaining notes are on the crystal's structure and ground state.", "The gap in r²SCAN is typically 20 to 30% too narrow, by our tests."], "caution": "The crystal's structure or ground state is in some doubt; see the notes after the results.", "values": {"conductivity_W_per_m_K": 44, "conductivity_by_axis_W_per_m_K": {"a": 44, "b": 43, "c": 46}, "isotopically_pure_conductivity_W_per_m_K": 45, "conductivity_in_100_nm_grains_W_per_m_K": 19, "conductivity_by_axis_within_one_100_nm_grain_W_per_m_K": {"a": 18, "b": 18, "c": 21}, "frequency_below_which_heat_is_carried_in_100_nm_grains_cm-1": {"50%": 185, "90%": 455}, "percent_of_heat_by_the_lowest_three_branches_in_100_nm_grains": 51, "lattice_thermal_diffusivity_mm2_per_s": 19, "isochoric_heat_capacity_MJ_per_m3_K": 2.3, "heat_carriers": {"median_free_path_nm": 160, "median_speed_km_per_s": 5.3, "median_lifetime_ps": 28, "percent_of_heat_capacity_that_carries_half_the_heat": 0.85}, "frequency_below_which_heat_is_carried_cm-1": {"50%": 112, "90%": 343}, "percent_of_heat_by_frequency_cm-1": {"0 to 50": 11, "50 to 100": 30, "100 to 150": 25, "150 to 200": 10, "200 to 250": 2, "250 to 300": 7, "300 to 350": 5, "350 to 400": 3, "400 to 450": 2, "over 450": 5}, "percent_of_heat_by_branch": {"1": 28, "2": 26, "3": 22, "4": 1, "5": 0, "6": 0, "7 to 36": 23}, "modes_that_carry_the_most_heat": [{"branch": 3, "at": "q = (0, 1/9, 0)", "equivalent_wavevectors": 2, "frequency_cm-1": 68, "speed_km_per_s": 10, "lifetime_ps": 97, "percent_of_heat": 2.9}, {"branch": 3, "at": "q = (1/5, 1/9, 1/9)", "equivalent_wavevectors": 8, "frequency_cm-1": 119, "speed_km_per_s": 8.9, "lifetime_ps": 36, "percent_of_heat": 2.7}, {"branch": 2, "at": "q = (0, 0, 1/9)", "equivalent_wavevectors": 2, "frequency_cm-1": 47, "speed_km_per_s": 6.1, "lifetime_ps": 180, "percent_of_heat": 2.4}, {"branch": 2, "at": "q = (0, 1/9, 0)", "equivalent_wavevectors": 2, "frequency_cm-1": 41, "speed_km_per_s": 6.2, "lifetime_ps": 210, "percent_of_heat": 2.3}, {"branch": 3, "at": "q = (1/5, 1/9, 0)", "equivalent_wavevectors": 4, "frequency_cm-1": 100, "speed_km_per_s": 10, "lifetime_ps": 40, "percent_of_heat": 2.2}, {"branch": 1, "at": "q = (1/5, 0, 1/9)", "equivalent_wavevectors": 4, "frequency_cm-1": 61, "speed_km_per_s": 5.9, "lifetime_ps": 110, "percent_of_heat": 2.1}, {"branch": 1, "at": "q = (1/5, 1/9, 0)", "equivalent_wavevectors": 4, "frequency_cm-1": 55, "speed_km_per_s": 5.7, "lifetime_ps": 120, "percent_of_heat": 2.1}, {"branch": 3, "at": "q = (1/5, 0, 1/9)", "equivalent_wavevectors": 4, "frequency_cm-1": 102, "speed_km_per_s": 9.6, "lifetime_ps": 41, "percent_of_heat": 2.1}], "heat_capacity_weighted_anharmonic_linewidth_percent_of_frequency": 0.38, "cubic_forces_at_classical_thermal_displacements_percent_of_harmonic": 12, "four_phonon_percent_of_heat_carrying_phonons_scattering": 3, "tunnelling_percent_of_conductivity": 1}, "structure": {"cell": {"a": 9.486, "b": 5.659, "c": 5.002}, "sites": [["K", "4a", 0, 0.148, 0], ["Si", "8b", 0.1745, 0.3592, 0.4929], ["N", "4a", 0, 0.3289, 0.5055], ["N", "8b", 0.2385, 0.3811, 0.1578]], "relaxed_in": "r²SCAN", "starting_structure": "a calculated one from the Materials Project"}, "ground_state": {"method": "r²SCAN", "program": "dft", "energy_above_hull_meV_per_atom": 21, "magnetic_order": "none"}, "notes_on_the_results": {"notes": ["The conductivity would be 3% higher without four-phonon scattering, and 1% lower in the relaxation-time approximation.", "Our own correction for the longest sound waves, which phono3py's mesh samples poorly, gives 15% of the conductivity.", "By the fitted force constants, the lowest optical mode at Γ is 196 cm⁻¹, moving the atoms mostly along a, with 92% of its kinetic energy on K; and the lowest mode of the waves that double the cell, at the zone-boundary point q = (1, 0, 0), is 142 cm⁻¹, with 35% of its kinetic energy on Si, 33% on K and 32% on N (31% on N2). A mode can be low because its atoms are heavy, so these shares needn't show which atom is held most loosely.", "A separate calculation of its harmonic spectrum, by frozen waves, found no imaginary mode at its own wavevectors.", "The remaining notes are on the crystal's structure and ground state.", "The crystal lies 21 meV per atom above another structure of this formula, one built by analogy with a form of KSi₂P₃, in space group C2/c."]}, "run_times": {"this_property": ["Drawing of randomly displaced supercells: 2 s on 4 vCPUs (Intel Xeon).", "r²SCAN single point, 62 runs: from 9 s (36 atoms, 9 k-points) to 26 s (60 atoms, 6 k-points) on 4 vCPUs (Intel Xeon), summing to 17 min.", "r²SCAN single point, 60 runs: from 4 s (48 atoms, 12 k-points) to 26 s (60 atoms, 9 k-points) on 16 vCPUs, summing to 12 min.", "r²SCAN DFPT permittivity and Born charges with their ground state (12 atoms, 72 k-points, further k-points of its own for the field's response): 6 s on 16 vCPUs (Intel Xeon).", "phono3py and FourPhonon, phonon Boltzmann transport with three-phonon scattering and randomly sampled four-phonon processes, after a fit of force constants to given forces (12 atoms, 810 three-phonon q-points): 3.5 min on 16 vCPUs (AMD EPYC).", "Together these used 5.2 vCPU-hours."]}}